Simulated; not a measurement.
{"formula": "Pb", "space_group": "Fm-3m", "property": "relaxed structure and formation energy", "method": {"name": "r²SCAN", "program": "dft", "known_error": "On elements in our tests, it missed measured volumes by 1.5% on average. Its competing phases and elements may have used one too. Put on one zero, their energies agreed within 0.13 meV per atom in nine of ten, but about one magnetic run in fifty ended in another state."}, "notes": ["A learned potential took the relaxation's first steps, and DFT finished it. No distortion of lower symmetry was looked for, except any that an order of spins or orbitals brings, so the crystal may be unstable against one.", "The values with spin–orbit coupling rest on a further run, with no atom moved. All the others leave it out.", "The hull is built from a list of measured and predicted phases of these elements, in the same method. Most of those were relaxed by a learned potential and then loosely by DFT, which in a few left the potential's cell as it was.", "Without spin–orbit coupling, which lowers free atoms of Tl, Pb, Bi and Po, the cohesive energy is too high.", "The states at the Fermi level are averaged over about 0.1 eV.", "The formation energy is relative to fcc Pb."], "values": {"formation_energy_eV_per_atom": 0.0, "energy_above_hull_meV_per_atom": 0, "cohesive_energy_eV_per_atom": 2.82, "band_gap_eV": 0.0, "states_at_fermi_level_per_eV_per_atom": 0.49, "unenhanced_sommerfeld_coefficient_mJ_per_K2_per_mol_of_atoms": 1.16, "density_g_per_cm3": 11.03, "volume_Å3_per_atom": 31.18, "magnetic_order": "none", "band_gap_with_spin_orbit_eV": 0.0, "states_at_fermi_level_with_spin_orbit_per_eV_per_atom": 0.52, "dimensions_of_bonding": 3, "is_polar": false, "nearest_neighbours_Å": {"Pb–Pb": 3.53}, "neighbours": {"Pb": "12 Pb at 3.53 Å [cuboctahedron]"}}, "measured": ["Measured at an unlisted temperature: a = 4.950 Å (Bouad et al., Journal of Solid State Chemistry 173, 189, 2003; COD 1531228). The relaxed volume is 2.8% larger.", "The measured positron lifetime in the perfect crystal is 200 ps (quoted by Zhang et al., arXiv:1505.00340, 2015).", "The measured bulk modulus is 44.7 GPa (quoted by Burakovsky et al., arXiv:cond-mat/0004011, 2000).", "The measured isotropic shear modulus is 11.3 GPa, the geometric mean of Voigt's and Reuss's estimates, extrapolated to 0 K, by ultrasonic pulse echo, on single crystals (assessed by Mizzi et al., arXiv:2412.07857, 2024).", "The measured Debye temperature is 105 K, in the low-temperature limit (quoted by Chen and Sundman, Acta Materialia, 2001).", "The measured melting point is 601 K (quoted by Naplekov and Yanovsky, arXiv:2508.06308, 2025).", "The measured heat capacity is 26.4 J/(K·mol of atoms), at 298 K (quoted by the CRC Handbook of Chemistry and Physics, 2000).", "The measured standard entropy is 64.8 J/(K·mol of atoms), at 298 K (quoted by the CRC Handbook of Chemistry and Physics, 2000).", "The measured linear thermal expansion is 29 × 10⁻⁶/K, at 293 K, from a compilation of the literature (assessed by Corruccini and Gniewek, NBS Monograph 29, 1961).", "The measured Grüneisen parameter is 2.65, at about 298 K, from expansion, elasticity and heat capacity (assessed by Hofmeister, Materials, 2021).", "The measured resistivity is 20.8 μΩ cm, at 293 K (quoted by Wikipedia).", "The measured plasma energy is 7.36 eV, from a Drude fit to permittivity (assessed by Ordal et al., Applied Optics, 1985).", "The measured electron–phonon coupling is 1.55, by tunnelling (quoted by Savrasov and Savrasov, arXiv:cond-mat/9604124, 1996).", "The measured superconducting critical temperature is about 7.2 K (quoted by Deemyad and Schilling, arXiv:cond-mat/0304598, 2003).", "The measured Sommerfeld coefficient is 2.98 mJ/K² per mole of formula units (quoted by Wikipedia).", "The measured work function is 4.25 eV, on a polycrystal (quoted by Tran et al., arXiv:1902.07811, 2019).", "The measured elastic constants are C₁₁ = 49.5 GPa, C₁₂ = 42.3 GPa and C₄₄ = 14.9 GPa, at room temperature, on a single crystal (quoted by Yousefpour and Bhattacharya, arXiv:2612.09144, 2026).", "Measured: Sommerfeld coefficient 3.1 mJ/(K²·mol of atoms) (α, A1).", "Measured: band gap 0 eV (a metal, no gap).", "Measured: cohesive energy 2.03 eV per atom (0 K).", "Measured: cohesive energy 2.03 eV per atom (298 K).", "Measured: density 11.35 g/cm³ (rolled).", "Measured: density 11.34 g/cm³ (at STP).", "Measured: density 11.35 g/cm³ (at STP).", "Measured: volume 30.33 Å³/atom (diffraction).", "Measured: volume 30.32 Å³/atom (diffraction)."], "structure": {"cell": {"a": 4.996}, "sites": [["Pb", "4a", 0, 0, 0]], "relaxed_in": "r²SCAN", "before_relaxation": {"source": "a measured one from the Crystallography Open Database", "space_group": "Fm-3m", "cell": {"a": 4.95}, "sites": [["Pb", "4a", 0, 0, 0]]}}, "notes_on_the_results": {"notes": ["Another structure of this formula, one from the Materials Project in space group P6_3/mmc, lies 8 meV per atom above the crystal.", "The relaxed crystal is itself among the listed phases, one from the Materials Project, and the Materials Project or the COD lists a sample in its space group.", "No moments survive from a start with parallel spins."]}, "run_times": {"relaxation_and_ground_state": ["r²SCAN single point (1 atom, 7×7×7 k-mesh, spin-polarised): 7 s on 4 vCPUs (Intel Xeon).", "r²SCAN relaxation, 2 runs (1 atom, 4 steps): 7 s (14×14×14 k-mesh) and 14 s (19×19×19 k-mesh) on 4 vCPUs (Intel Xeon).", "r²SCAN single point with band energies (1 atom, 11×11×11 k-mesh, bands at 232 k-points): 4 s on 4 vCPUs (Intel Xeon).", "r²SCAN single point with density of states (1 atom, 16×16×16 k-mesh): 9 s on 4 vCPUs (Intel Xeon).", "r²SCAN+SOC single point with density of states (1 atom, 16×16×16 k-mesh): 16 s on 4 vCPUs (Intel Xeon).", "Together these used 3.8 vCPU-minutes."]}}